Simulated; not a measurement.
{"material": "amorphous Si₂₉B₂₇Al₂₅Ge₁₉ oxide", "nominal_atomic_percent": {"Al": 9.12, "B": 9.85, "Ge": 6.93, "O": 63.5, "Si": 10.58}, "how_its_cells_were_made": "The learned potential PET-MAD-S 1.6 cooled 6 melts of about 100 atoms (starting temperature 4000 to 4500 K) at 110 to 120 K/ps, with its pressure corrected to DFT's, to 45% of their starting temperature, and then to 300 K in a few ps. VASP, in r²SCAN+rVV10 without spin, then relaxed each glass's atoms and volume at 0 K. Springs kept the hot anions from pairing. So fast a quench leaves more disorder than a real glass has, and the composition may really crystallise or unmix.", "cells": 4, "density": {"method": "The volume that VASP's r²SCAN+rVV10 gave after the learned potential's quench.", "known_error": "It was 4% from the measured density (root mean square) in 45 oxide glasses and dense films.", "g_per_cm3": 2.71}, "thermal_conductivity": {"method": "Calculated by the harmonic theory of Allen and Feldman, in r²SCAN+rVV10 without spin, by our plane-wave PAW DFT code. That relaxed each cell's atoms again at its volume, to 0.003 eV/Å, and found its force constants by perturbation theory, at 500 eV and Γ. They were interpolated to 4×4×4 wavevectors, with the long-ranged forces of the Born charges. A mode's diffusivity sums its couplings to the others by the heat flux, and we gave that sum's delta function a Gaussian's standard deviation of 1.5 to 1.6 meV, which is four spacings of the lower half of the modes. The modes have Bose–Einstein statistics, and the structure is frozen at every temperature. Anharmonicity, the long free paths of sound waves, any electrons' heat and a film's interfaces are left out.", "known_error": "It usually reads low, and it failed its check on films. For about 55 bulk oxide glasses at room temperature, it gave a median 0.8 of the measured value, and 0.65 to 1.1 for eight in ten. About a quarter of those were measured as diffusivities, which we multiplied by our own heat capacities. For 19 oxide and nitride films the median was 0.8 too, but that range was 0.5 to 1.6, and it predicted the changes between one laboratory's films no better than assuming none. In–Zn and In–Ga–Zn oxides read 0.45 to 0.75, and no oxide of Hf or Zr could be checked. Other temperatures are nearly unchecked, and the cold values can be much lower still, as Si₃N₄'s was at 100 K.", "numerical_tests": "In tests on three to fourteen oxide cells each, other k-points, a higher cutoff or HSE06 moved the value at 300 K by under 2%. Twice the atoms moved Al₂O₃'s by 2%, and SiO₂'s by −1 ± 8%. VASP's force constants, with our own sum, agreed within 3% in two cells.", "at_300_k_w_per_m_k": 0.733, "its_standard_error_over_the_cells": 0.009, "by_cell_at_300_k_w_per_m_k": {"1": 0.73, "2": 0.728, "3": 0.758, "4": 0.718}, "thermal_diffusivity_at_300_k_mm2_per_s": 0.39, "by_temperature_w_per_m_k": {"100 K": 0.394, "150 K": 0.528, "200 K": 0.619, "250 K": 0.685, "300 K": 0.733, "400 K": 0.8, "500 K": 0.841, "600 K": 0.868}}, "minimum_thermal_conductivity": {"method": "Cahill and Pohl's formula, for comparison, with the speeds of sound from Voigt's averages of VASP's r²SCAN+rVV10 elastic constants. For those a learned potential proposed how the ions follow a strain.", "known_error": "For about 75 oxides and nitrides, the value at 300 K was a median 1.0 times the measured one, and 0.7 to 1.6 for eight in ten. Such cells' Young's moduli average about a fifth under the measured ones, so the speeds are probably a tenth low.", "longitudinal_and_transverse_speeds_km_per_s": [5.3, 3.01], "at_300_k_w_per_m_k": 0.99, "at_high_temperature_w_per_m_k": 1.1}, "thermodynamics": {"method": "Our harmonic sums over the same r²SCAN+rVV10 modes of our DFT code, at constant volume.", "known_error": "They weren't checked against measurements. They leave out anharmonicity, expansion, the glass transition and the configurational entropy.", "heat_capacity_j_per_g_k": {"100 K": 0.264, "150 K": 0.401, "200 K": 0.517, "250 K": 0.614, "300 K": 0.695, "400 K": 0.817, "500 K": 0.901, "600 K": 0.959}, "vibrational_entropy_at_300_k_j_per_k_and_mole_of_atoms": 15.1, "zero_point_energy_mev_per_atom": 102.0}, "vibrations": {"method": "Our sums over the same harmonic r²SCAN+rVV10 modes and Allen–Feldman diffusivities of our DFT code, with the cells pooled. A participation ratio is 1 where all atoms share a mode's energy equally.", "known_error": "They weren't checked against measurements. In four cells of various glasses, VASP's wavenumbers agreed within about 5 cm⁻¹ (root mean square). So small a cell describes the lowest band poorly, and overstates a localised mode's participation ratio.", "columns": ["per cent of the modes", "their mean diffusivity in mm²/s", "per cent of the conductivity at 300 K", "their mean participation ratio at Γ", "per cent of the infrared intensity at Γ, by the Born charges of every cell"], "by_wavenumber_per_cm": {"0 to 100": [7.0, 0.738, 21.5, 0.4, 0.1], "100 to 200": [13.0, 0.553, 29.1, 0.44, 1.0], "200 to 300": [12.8, 0.436, 21.0, 0.41, 2.9], "300 to 400": [11.1, 0.304, 11.4, 0.39, 4.1], "400 to 500": [9.0, 0.234, 6.2, 0.35, 5.4], "500 to 600": [7.8, 0.219, 4.2, 0.31, 5.7], "600 to 700": [8.1, 0.175, 2.8, 0.24, 7.5], "700 to 800": [6.3, 0.157, 1.6, 0.21, 7.1], "800 to 900": [5.5, 0.125, 0.8, 0.14, 8.9], "900 to 1000": [4.1, 0.112, 0.4, 0.1, 9.4], "1000 to 1100": [5.1, 0.124, 0.4, 0.1, 13.1], "1100 to 1200": [4.2, 0.155, 0.4, 0.1, 9.4], "1200 to 1300": [1.6, 0.091, 0.1, 0.06, 5.8], "1300 to 1400": [1.7, 0.123, 0.1, 0.06, 7.8], "1400 to 1500": [1.9, 0.149, 0.1, 0.05, 8.2], "1500 to 1600": [0.6, 0.071, 0.0, 0.03, 2.5], "1600 to 1700": [0.2, 0.053, 0.0, 0.02, 1.0]}}, "dielectric_response": {"method": "Perturbation theory in r²SCAN+rVV10 by our DFT code, on a shifted 2×2×2 mesh, with the ions' part from the harmonic modes at Γ. One soft mode can dominate that part in a cell, so these are medians over every cell.", "known_error": "These weren't themselves checked against measurements. In 356 oxide cells both constants were a median 2% above those of a method in VASP, whose static constant erred by about 25% against measured oxides. That one was 1.6 to 1.8 times too high for five of nine films with much La or Zr, and only 0.4 to 0.6 of the four highest measured constants, those of Nb₂O₅, SrTa₂O₆, LaLuO₃ and a bismuth borate.", "electronic_dielectric_constant": 2.42, "static_dielectric_constant": 5.26, "mean_born_charges_e": {"Al": 2.74, "B": 2.19, "Ge": 3.26, "O": -1.64, "Si": 3.27}}, "notes_on_the_results": {"remarks": ["One melt gave no relaxation. The run was lost.", "One melt gave no relaxation. The relaxation stalled."]}, "run_times": ["r²SCAN+rVV10 relaxation, perturbation theory with a field and Allen–Feldman sums in our DFT code, 4 runs (99 to 101 atoms): 405 to 509 s each on 16 vCPUs (AMD EPYC)."]}